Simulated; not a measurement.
{"formula": "Cu2FeSnSe4", "space_group": "I-42m", "property": "altermagnetism and spin splitting", "method": {"name": "r²SCAN", "program": "dft", "known_error": "Its classing of a given order agreed with a second analysis for all 137 antiferromagnets in our tests, so it is as sure as the calculated order and structure."}, "notes": ["These values belong to the calculated collinear order, which may well not be the real one, and another order would have others.", "The values leave out spin–orbit coupling.", "The remaining notes are on the crystal's structure and ground state.", "r²SCAN can choose the wrong magnetic order, or give one to a crystal that really has none."], "caution": "The crystal's structure or ground state is in some doubt; see the notes after the results.", "structure": {"cell": {"a": 5.73, "c": 11.207}, "sites": [["Cu", "4d", 0, 0.5, 0.25], ["Fe", "2a", 0, 0, 0], ["Sn", "2b", 0, 0, 0.5], ["Se", "8i", 0.2381, 0.2381, 0.1334]], "relaxed_in": "r²SCAN", "starting_structure": "a calculated one from the Materials Project"}, "values": {"is_altermagnet": false, "largest_spin_moment_within_a_sphere_μB": 3.29}, "ground_state": {"method": "r²SCAN", "program": "dft", "energy_above_hull_meV_per_atom": 15, "magnetic_order": "antiferromagnetic"}, "notes_on_the_results": {"notes": ["In the calculated order, spins are opposed in all of the Fe–Fe pairs at 5.73 Å and in half at 6.91 Å. The real crystal's pattern can be another.", "It isn't an altermagnet, since a translation takes one spin's atoms to the other's, which makes the two spins' bands the same at every k-point. None of the orders that were searched is one.", "The remaining notes are on the crystal's structure and ground state.", "Without a U, the gap in r²SCAN of a compound with moments on an open d shell can be several times too narrow."]}}